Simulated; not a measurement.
{"formula": "UPt", "space_group": "Cmcm", "property": "relaxed structure and formation energy", "method": {"name": "r²SCAN", "program": "dft", "known_error": "On compounds of Pa to Cm in our tests, with or without rVV10, it missed over 50 measured formation enthalpies by 0.07 to 0.08 eV per atom and 147 volumes by 2.2% on average."}, "notes": ["The hull is built from a list of measured and predicted phases of these elements, in the same method. Most of those were relaxed by a learned potential and then loosely by DFT, which in a few left the potential's cell as it was.", "In our tests the cohesive energies of 22 transition metals missed by 0.4 eV per atom on average, and a compound carries its elements' errors in proportion.", "In our tests the cohesive energies of Th to Cm missed by up to 1 eV per atom.", "The states at the Fermi level are averaged over about 0.1 eV.", "The formation energy is relative to α-U and fcc Pt.", "A partly filled 5f shell has several states in r²SCAN, and a calculation can end in one that is up to 0.1 eV per atom above the lowest, with another gap and another ranking of the magnetic orders. In our tests, r²SCAN's volumes for metals with moments on uranium ran from 4% too small to 7% too large.", "The moments on uranium are the spins alone, without the orbital moment, which opposes the spin and is usually as large or larger. The real moments on uranium, and their order, may be quite different, and in many such metals they vanish.", "Uranium has no stable isotope, so this crystal is radioactive.", "DFT can miss strong correlation in the 5f bands of uranium, so the real states at the Fermi level may be quite different.", "r²SCAN can give a metal moments that are too large, or that the real one lacks, and can choose the wrong order."], "caution": "Some of these results are doubtful; see the notes after them.", "values": {"formation_energy_eV_per_atom": -0.845, "energy_above_hull_meV_per_atom": 0, "cohesive_energy_eV_per_atom": 6.42, "band_gap_eV": 0.0, "states_at_fermi_level_per_eV_per_atom": 1.18, "unenhanced_sommerfeld_coefficient_mJ_per_K2_per_mol_of_atoms": 2.77, "density_g_per_cm3": 15.7, "volume_Å3_per_atom": 22.9, "magnetic_order": "antiferromagnetic", "kind_of_order_is_decided_in_this_method": true, "net_moment_μB_per_formula_unit": 0.0, "formation_energy_with_spin_orbit_eV_per_atom": -0.844, "band_gap_with_spin_orbit_eV": 0.0, "states_at_fermi_level_with_spin_orbit_per_eV_per_atom": 1.38, "dimensions_of_bonding": 3, "is_polar": false, "nearest_neighbours_Å": {"U–Pt": 2.89}, "neighbours": {"U": "7 Pt (1 at 2.89, 4 at 2.96 and 2 at 3.16 Å) and 2 U at 3.60 Å", "Pt": "7 U (1 at 2.89, 4 at 2.96 and 2 at 3.16 Å) and 2 Pt at 2.99 Å"}, "lowest_mixture_of_other_formulas": [{"formula": "U3Pt4", "space_group": "R-3", "share_of_atoms": 0.875, "formation_energy_eV_per_atom": -0.877, "structure_is_by_analogy": true}, {"formula": "U", "share_of_atoms": 0.125}], "energy_above_that_mixture_meV_per_atom": -78}, "measured": ["Measured on UPt (phase not stated): Sommerfeld coefficient 55 mJ/(K²·mol of atoms) (polycrystal, fit below 10 K with spin-wave term, specific heat).", "Measured on UPt (phase not stated): band gap 0 eV (a metal, no gap).", "Measured: saturation moment per atom 0.113 μB (CrB type).", "Measured: saturation moment per atom 0.1 μB (CrB type, approximate, magnetization).", "Measured: volume 21.93 Å³/atom (diffraction)."], "structure": {"cell": {"a": 3.943, "b": 10.726, "c": 4.332}, "sites": [["U", "4c", 0, 0.1338, 0.25], ["Pt", "4c", 0, 0.4037, 0.25]], "relaxed_in": "r²SCAN", "before_relaxation": {"source": "a calculated one from the Materials Project", "space_group": "Cmcm", "cell": {"a": 3.97, "b": 10.741, "c": 4.283}, "sites": [["U", "4c", 0, 0.1333, 0.25], ["Pt", "4c", 0, 0.4023, 0.25]]}}, "notes_on_the_results": {"notes": ["DFT reaches this structure both by itself and after a learned potential has taken the relaxation's first steps. No distortion of lower symmetry was looked for, except any that an order of spins or orbitals brings, so the crystal may be unstable against one.", "The values with spin–orbit coupling rest on a further run, with no atom moved and the spins started along c. All the others leave it out. With Pa to Cm we haven't tested the coupling's effect on the formation energy, which can differ much between functionals. The coupling's change in the states at the Fermi level is so large that it may come from a sharp peak in the density of states, and is then unreliable.", "Learned potentials relaxed some other structures of this formula and put them higher, and DFT didn't calculate them, so one may still be lower. The nearest are in space groups Fd-3m and P2_1, and are estimated to lie about 55 and 55 meV per atom higher.", "The relaxed crystal is itself among the listed phases, one from the Materials Project, and the Materials Project or the COD lists a sample in its space group."]}, "run_times": {"relaxation_and_ground_state": ["r²SCAN single point, 10 runs: from 16 s (4 atoms, 480 k-points, light settings) to 1.8 min (8 atoms, 240 k-points, spin-polarised, light settings) on 4 vCPUs (AMD EPYC), summing to 9.1 min.", "r²SCAN single point, 7 runs (8 atoms, spin-polarised): from 23 s (240 k-points, light settings) to 9.1 min (1,536 k-points) on 16 vCPUs, summing to 14 min.", "r²SCAN relaxation, 7 runs (spin-polarised): from 47 s (4 atoms, 420 k-points, 5 steps) to 5.8 min (8 atoms, 200 k-points, 7 steps) on 16 vCPUs (AMD EPYC), summing to 22 min.", "r²SCAN relaxation (4 atoms, 160 k-points, spin-polarised, 4 steps): 44 s on 4 vCPUs (AMD EPYC).", "r²SCAN single point with band energies (8 atoms, 1,536 k-points, bands at 237 k-points, spin-polarised): 1.7 min on 16 vCPUs (AMD EPYC).", "r²SCAN single point with density of states (8 atoms, 120 k-points, 960-point k-mesh for the density of states, spin-polarised): 24 s on 16 vCPUs (AMD EPYC).", "r²SCAN+SOC single point with density of states (8 atoms, 120 k-points, 960-point k-mesh for the density of states): 5.3 min on 16 vCPUs (AMD EPYC).", "Together these used 12 vCPU-hours."]}}